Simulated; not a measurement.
{"reaction": "[Cu(C₃H₁₀N₂)(H₂O)₃]²⁺ + e⁻ ⇌ [Cu(C₃H₁₀N₂)(H₂O)]⁺ + 2 H₂O", "what": "Reduction of Cu(II) with 1 × 1,3-diaminopropane, at a net charge of +2, to Cu(I), with no proton", "ligand": {"name": "1,3-diaminopropane", "as_a_neutral_molecule": "C₃H₁₀N₂", "SMILES_without_its_movable_protons,_and_with_its_donors_numbered": "[NH2:1]CCC[NH2:2]"}, "about": "An equilibrium in water at 25 °C and infinite dilution, of the sort that decides what wet etches, cleans and polishes dissolve and keep in solution. A complex here has one central atom, and is given in its lowest form found, with whatever number of bound waters that has. Ions and ligands are crossed to fill series, so many of these species would really precipitate, polymerise or react further, or form too slowly to be seen, and none of that is considered.", "series": ["Reduction of M(II) with 1 × 1,3-diaminopropane, at a net charge of +2, to M(I), with no proton", "Reduction of Cu(II) with 1 × L, at a net charge of +2, to Cu(I), with no proton", "Reduction of Cu(II) with n × 1,3-diaminopropane, at a net charge of +2, to Cu(I), with no proton", "Reduction of Cu(II) with 1 × 1,3-diaminopropane, at a net charge of q, to Cu(I), with no proton"], "method": {"solvent": "There are two models of the water, both inside a continuum. The fuller one gives each solute 12 explicit outer waters, beyond any that are bound to its centre. The other has no outer waters. The continuum has no hydrogen bonds, and hydrates small or highly charged ions too weakly, so without outer waters a reaction that neutralises charge is often too favourable by many powers of ten.", "structures": "The learned potential OrbMol-v2, with a cheap continuum and corrections from DFT, searched the number of bound waters, the donors, the protons' places, the shape and the conformation. The lowest forms were then relaxed in B3LYP-D4 by PySCF, in C-PCM water with SMD's radii, with def2-SVP on H to F, def2-TZVP on heavier atoms (less the main groups' f functions), and diffuse functions on N, chalcogens and halogens. They were ranked by their free energy in ωB97M-V, the main method, less 8 kJ/mol for each bound water, which is our estimate of its gain from outer waters. The lowest was given outer waters, as were any close second and any likely form with one or two more bound waters, which may last only among outer ones. The lowest of those was then taken, by that method and the potential's vibrations, or by DFT's own where those were in doubt. It's used in every method. The model with no outer waters uses the form from which that cluster was begun, which needn't be its own lowest. Except under its clusters, a species is described below as it is with no outer waters.", "outer_waters": "The learned potential searched about 250 arrangements of the outer waters on that form, and B3LYP-D4 relaxed the whole of the likeliest cluster in which the solute keeps its protons and ligands. Its vibrations are from one-sided differences of DFT's forces, less the potential's estimate of their anharmonic error. A solute X has the chemical potential of X(H₂O)₁₂, less that of (H₂O)₁₂ at a twelfth of the liquid's concentration. One minimum so stands for the liquid's many arrangements. Bound waters may come off as it relaxes, which leaves more than 12 outer ones, and those further ones are subtracted at water's own chemical potential. The solute's conformation isn't searched again among the waters, so it may keep an inner hydrogen bond that they would really open. A free ligand, or an ion with only water's ligands, usually has the mean of two or three independent searches. Any CCSD(T) value with outer waters is ωB97M-V's, plus what CCSD(T) changes in the reaction without them, in which each proton is for this counted as H₃O⁺ less H₂O. There is none if a species has another form among the waters.", "free_energies": "All methods share the terms for nuclear motion: a rigid rotor with B3LYP-D4's unscaled harmonic vibrations, from differences of its forces, with Grimme's free-rotor entropy for modes under about 100 cm⁻¹. Small imaginary wavenumbers, which waters' nearly free turns often give, count as real. The terms include the spin's multiplicity and the symmetry number, which for a complex and its clusters is that of its donors on the nearest ideal polyhedron, halved if it's chiral and its ligand isn't. A linear complex has the whole molecule's, if that is larger. Other forms, conformers and orbital degeneracy aren't counted. Solutes are at 1 mol/L, and water is the pure liquid.", "energies": "Final energies are single points by PySCF, in the def2-TZVPD basis with density fitting, in SMD's continuum of water at 25 °C, with SMD18's radii for Br and I and at least 2 Å for each metal. Elements past Kr have def2's scalar-relativistic core potentials, and there is no other relativity, no spin–orbit coupling and no counterpoise correction. The second continuum is C-PCM, with 1.2 times the van der Waals radii (1.32 Å for H, and at least 2.4 Å for metals) and no surface tensions. The values in a vacuum are on the same structures. There most ions with two or more negative charges don't bind their last electrons, which only the basis holds in. Open shells are unrestricted. Several fillings of the centre's open shell were tried where its levels lie close.", "water": "With outer waters, a water molecule's chemical potential is the step from (H₂O)₁₂ to (H₂O)₁₃, by the means of about 16 searches of each. Without them, it's that of one molecule in the continuum, at 55.34 mol/L.", "protons": "With outer waters, the proton's chemical potential is calculated, as the step from (H₂O)₁₂ to H⁺(H₂O)₁₂. Without them it isn't calculated: its hydration free energy is −1112.5 kJ/mol, which Tissandier and colleagues derived from measurements (as given by Kelly, Cramer and Truhlar, J. Phys. Chem. B 111, 408).", "electrons": "The electron is at the standard hydrogen electrode, with H₂ gas at 1 bar calculated in the same method.", "properties": "Charges, spins and Wiberg's bond orders are of ωB97M-V's orbitals in SMD, in intrinsic atomic orbitals that are built on the free atoms' Hartree–Fock orbitals. The frontier levels are that calculation's too, where the lowest empty one is often a diffuse state, and the dipole is about the centre of mass.", "tests": "Of 464 species that were searched again with twice the starts, 13 came out over 14 kJ/mol lower with outer waters, which is 2.5 powers of ten in a constant, and 13 as much higher. The largest fall was 25 kJ/mol. Of 925 searches of outer waters on ions that had several, 1 ended over 25 kJ/mol above their middle one, or the lower of two. Such a stray is left out, but wouldn't be noticed in a complex with a ligand, which nearly always has only one. In 189 reactions with no outer waters, ωB97M-V/def2-QZVPPD was 2.9 kJ/mol from the main method on average (4.2% of their free energies' mean size). In 189 reactions with no outer waters, ωB97M-V by Psi4 was 0.9 kJ/mol from the main method on average (1.3% of their free energies' mean size).", "runs": "The runs below include those on rival forms, whose warnings needn't apply to the forms that are used."}, "doubts": ["Some of these results are doubtful; see the notes after them."], "results": [{"model": "with 12 outer waters", "equation": "[Cu(C₃H₁₀N₂)(H₂O)₃]²⁺ + e⁻ ⇌ [Cu(C₃H₁₀N₂)(H₂O)]⁺ + 2 H₂O", "known_error": "Against 76 potentials that were measured, or follow from measured constants, ωB97M-V's values with 12 outer waters were 0.20 V off on average (34% of their mean size), with a mean error of +0.12. The other methods' average misses were: PBE0-D3(BJ) 0.19, r²SCAN-D4 0.31, CCSD(T) 0.08 (on 12). Between like-charged cases that differ only in the ion or the ligand, the 104 changes were off by 35% of their measured mean size, and 96% of the 83 of 0.2 V or more had the right sign. Within one oxidation state, the 46 changes were off by 14% of their measured mean size, and 100% of the 35 of 0.2 V or more had the right sign. The check of ωB97M-V, whose marks were 0.3 V, 50% and 85%, was passed. For the 13 with this case's charges, the mean error was +0.08, with a standard deviation of 0.17. For the 12 with this ion, the mean error was −0.09, with a standard deviation of 0.09. Too few have this ligand to give an error for those.", "scatter": "Independent searches of one solute's outer waters scatter by about 6 kJ/mol, which here is a standard deviation of about 0.08 in the value.", "standard potential against the hydrogen electrode, in V": {"ωB97M-V": -0.16, "PBE0-D3(BJ)": -0.12, "r²SCAN-D4": -0.37}, "agreement": "The 3 methods agree in sign, and span 0.25, or 156% of ωB97M-V's value. They share the structures and the model of the water, whose errors aren't in that spread."}, {"model": "with no outer waters", "equation": "[Cu(C₃H₁₀N₂)(H₂O)₃]²⁺ + e⁻ ⇌ [Cu(C₃H₁₀N₂)(H₂O)]⁺ + 2 H₂O", "known_error": "Against 76 potentials that were measured, or follow from measured constants, ωB97M-V's values with no outer waters were 0.47 V off on average (83% of their mean size), with a mean error of +0.43. The other methods' average misses were: PBE0-D3(BJ) 0.36, r²SCAN-D4 0.27, LC-ωPBE-D3(BJ) 0.44, CCSD(T) 0.29 (on 12). Between like-charged cases that differ only in the ion or the ligand, the 104 changes were off by 29% of their measured mean size, and 99% of the 83 of 0.2 V or more had the right sign. Within one oxidation state, the 46 changes were off by 18% of their measured mean size, and 100% of the 35 of 0.2 V or more had the right sign. The check of ωB97M-V, whose marks were 0.3 V, 50% and 85%, was missed. For the 13 with this case's charges, the mean error was +0.54, with a standard deviation of 0.17. For the 12 with this ion, the mean error was +0.38, with a standard deviation of 0.18. Too few have this ligand to give an error for those.", "standard potential against the hydrogen electrode, in V": {"ωB97M-V": 0.4, "PBE0-D3(BJ)": 0.15, "r²SCAN-D4": -0.1, "LC-ωPBE-D3(BJ)": 0.37}, "agreement": "The 4 methods differ in sign, and span 0.50, or 125% of ωB97M-V's value. They share the structures and the model of the water, whose errors aren't in that spread.", "in_another_continuum": {"ωB97M-V in C-PCM": 0.61}}], "free_energy's_parts_kJ_per_mol, with H₂ as the reductant": {"ωB97M-V energy in a vacuum": 602.1, "ωB97M-V SMD solvation": 556.4, "the protons' cited hydration": -1112.5, "B3LYP-D4 nuclear motion, with spin and symmetry": -84.1, "total with no outer waters": -38.2, "ωB97M-V change to the model with outer waters": 54.1, "total with 12 outer waters": 15.9}, "species": [{"species": "[Cu(C₃H₁₀N₂)(H₂O)₃]²⁺", "spin": "doublet", "spins_tried": ["doublet"], "ωB97M-V_⟨S²⟩": 0.752, "coordination_number": 5, "shape": "square pyramidal", "opposite_each_other": ["H₂O and amine N of C₃H₁₀N₂", "H₂O and amine N of C₃H₁₀N₂"], "bonds_to_the_centre": [{"donor": "amine N of C₃H₁₀N₂", "B3LYP-D4_lengths_Å": [2.01, 2.011], "ωB97M-V_bond_orders": [0.29, 0.29]}, {"donor": "H₂O", "B3LYP-D4_lengths_Å": [2.064, 2.073, 2.27], "ωB97M-V_bond_orders": [0.15, 0.15, 0.07]}], "ωB97M-V_charges_e": {"Cu": 1.37, "C₃H₁₀N₂": 0.4, "H₂O, on average": 0.08}, "ωB97M-V_spin_on_the_centre": 0.69, "most_positive_proton": {"on": "O", "ωB97M-V_charge_e": 0.44, "B3LYP-D4_bond_length_Å": 0.972}, "ωB97M-V_levels_eV": {"highest filled": -9.958, "lowest empty": -0.726}, "ωB97M-V_dipole_D": 3.96, "ωB97M-V_SMD_solvation_energy_kJ_per_mol": -847.5, "B3LYP-D4_zero_point_energy_kJ_per_mol": 573.7, "symmetry_number": 1, "searched": {"relaxations by the learned potential": 176, "constitutions ranked by DFT": 12, "forms that DFT began to relax": 9}, "other_forms": [{"form": "[Cu(C₃H₁₀N₂)(H₂O)₄]²⁺", "spin": "doublet", "shape": "octahedral", "donors": {"amine N of C₃H₁₀N₂": 2, "H₂O": 4}, "free_energy_above_it_with_no_outer_waters_kJ_per_mol": {"ωB97M-V": 0.1, "PBE0-D3(BJ)": 2.4, "r²SCAN-D4": 0.6, "LC-ωPBE-D3(BJ)": 4.9}}, {"form": "[Cu(C₃H₁₀N₂)(H₂O)₂]²⁺", "spin": "doublet", "shape": "square planar", "donors": {"amine N of C₃H₁₀N₂": 2, "H₂O": 2}, "free_energy_above_it_with_no_outer_waters_kJ_per_mol": {"ωB97M-V": 12.3, "PBE0-D3(BJ)": 9.1, "r²SCAN-D4": 12.3, "LC-ωPBE-D3(BJ)": 8.1}}], "B3LYP-D4_harmonic_wavenumbers_cm⁻¹": "119i 46 66 86 105 121 147 152 179 190 196 224 231 257 341 350 356 366 435 436 451 464 493 526 620 639 661 691 824 891 922 952 1025 1068 1084 1102 1137 1164 1249 1290 1314 1329 1371 1421 1422 1430 1462 1471 1576 1578 1580 1586 1591 3034 3051 3052 3101 3109 3113 3457 3459 3527 3529 3737 3739 3763 3811 3811 3838", "B3LYP-D4_atoms_Å": "Cu 0.000 0.000 0.000; N -1.744 0.995 -0.073; C -1.966 2.024 0.969; C -0.901 3.112 0.937; C 0.500 2.637 1.304; N 1.048 1.689 0.307; H -2.486 0.291 -0.028; H -1.816 1.422 -1.003; H -1.969 1.516 1.945; H -2.961 2.474 0.823; H -1.192 3.896 1.654; H -0.884 3.588 -0.060; H 0.491 2.128 2.280; H 1.176 3.503 1.385; H 1.991 1.403 0.586; H 1.151 2.159 -0.599; O -0.893 -1.759 -0.637; O 1.766 -1.019 -0.319; O -0.209 -0.759 2.129; H 2.407 -0.602 -0.920; H -1.133 -1.768 -1.579; H 0.551 -1.287 2.421; H -1.710 -1.990 -0.162; H -0.269 -0.035 2.772; H 1.612 -1.909 -0.678", "its_clusters_with_outer_waters": [{"hydrogen_bonds_given_to_the_outer_waters": 9, "hydrogen_bonds_taken_from_them": 1, "ωB97M-V_charge_on_them_e": 0.51, "B3LYP-D4_bonds_to_the_centre_Å": {"amine N of C₃H₁₀N₂": [2.021, 2.023], "H₂O": [2.057, 2.07, 2.221]}, "ωB97M-V_chemical_potential_less_that_with_no_outer_waters_kJ_per_mol": -17.8}], "the_first_cluster's_B3LYP-D4_atoms_Å": "Cu 0.000 0.000 0.000; N -1.593 1.222 0.231; C -1.400 2.472 0.993; C -0.315 3.356 0.389; C 1.092 2.776 0.475; N 1.246 1.557 -0.343; H -2.338 0.664 0.657; H -1.904 1.432 -0.727; H -1.141 2.204 2.028; H -2.352 3.029 1.024; H -0.320 4.318 0.924; H -0.562 3.581 -0.664; H 1.330 2.517 1.518; H 1.823 3.532 0.147; H 2.188 1.177 -0.232; H 1.137 1.774 -1.343; O -1.312 -1.570 -0.310; O 1.508 -1.205 -0.711; O 0.435 -0.299 2.158; H 1.362 -1.315 -1.684; H -1.500 -1.577 -1.293; H 1.103 -0.982 2.399; H -2.201 -1.379 0.113; H -0.363 -0.486 2.710; H 1.543 -2.115 -0.323; O -2.048 1.367 -2.762; H -2.601 1.866 -3.381; H -1.113 1.554 -3.025; O 1.669 -3.631 0.525; H 0.739 -3.945 0.651; H 2.162 -4.368 0.135; O -2.898 -3.075 2.642; H -3.322 -3.751 3.192; H -2.238 -3.546 2.079; O -1.796 -0.766 3.680; H -2.211 -1.603 3.363; H -2.449 -0.077 3.483; O -1.814 -1.355 -2.911; H -2.037 -0.391 -2.937; H -2.627 -1.846 -3.165; O 0.855 -1.197 -3.345; H 1.255 -1.731 -4.047; H -0.110 -1.412 -3.340; O 0.630 1.556 -3.295; H 0.954 2.009 -4.087; H 0.816 0.598 -3.436; O -1.012 -4.014 0.831; H -1.384 -4.713 0.270; H -1.127 -3.173 0.317; O -5.464 -1.694 -1.111; H -5.974 -0.921 -1.399; H -5.039 -2.037 -1.929; O 2.306 -2.219 2.786; H 2.198 -2.797 1.994; H 3.209 -1.873 2.728; O -4.171 -2.733 -3.378; H -4.083 -3.699 -3.331; H -4.628 -2.566 -4.219; O -3.645 -1.070 0.845; H -4.327 -1.307 0.169; H -3.631 -1.801 1.497"}, {"species": "[Cu(C₃H₁₀N₂)(H₂O)]⁺", "spin": "singlet", "coordination_number": 3, "shape": "distorted trigonal planar", "bonds_to_the_centre": [{"donor": "amine N of C₃H₁₀N₂", "B3LYP-D4_lengths_Å": [2.051, 2.052], "ωB97M-V_bond_orders": [0.17, 0.17]}, {"donor": "H₂O", "B3LYP-D4_lengths_Å": [2.045], "ωB97M-V_bond_orders": [0.14]}], "ωB97M-V_charges_e": {"Cu": 0.72, "C₃H₁₀N₂": 0.2, "H₂O": 0.08}, "most_positive_proton": {"on": "O", "ωB97M-V_charge_e": 0.435, "B3LYP-D4_bond_length_Å": 0.971}, "ωB97M-V_levels_eV": {"highest filled": -8.133, "lowest empty": 0.602}, "ωB97M-V_dipole_D": 3.04, "ωB97M-V_SMD_solvation_energy_kJ_per_mol": -229.5, "B3LYP-D4_zero_point_energy_kJ_per_mol": 437.5, "symmetry_number": 2, "searched": {"relaxations by the learned potential": 176, "constitutions ranked by DFT": 9, "forms that DFT began to relax": 9}, "other_forms": [{"form": "[Cu(C₃H₁₀N₂)(H₂O)₂]⁺", "spin": "singlet", "shape": "tetrahedral", "donors": {"amine N of C₃H₁₀N₂": 2, "H₂O": 2}, "free_energy_above_it_with_no_outer_waters_kJ_per_mol": {"ωB97M-V": 8.0, "PBE0-D3(BJ)": 9.1, "r²SCAN-D4": 5.6, "LC-ωPBE-D3(BJ)": 10.5}}], "B3LYP-D4_harmonic_wavenumbers_cm⁻¹": "17 46 106 111 146 164 300 307 325 365 381 395 443 522 528 584 795 881 907 948 997 1045 1063 1082 1124 1128 1243 1289 1316 1333 1376 1414 1422 1428 1465 1466 1581 1586 1587 3021 3025 3029 3082 3086 3091 3470 3471 3536 3537 3757 3829", "B3LYP-D4_atoms_Å": "Cu 0.000 0.000 0.000; N -0.476 -0.277 -1.975; C -1.873 0.115 -2.285; C -2.245 1.500 -1.756; C -2.464 1.618 -0.246; N -1.204 1.574 0.535; H -0.313 -1.234 -2.299; H 0.164 0.305 -2.524; H -2.037 0.092 -3.377; H -2.539 -0.642 -1.840; H -3.190 1.790 -2.243; H -1.494 2.242 -2.084; H -3.101 0.788 0.099; H -3.007 2.555 -0.034; H -0.673 2.432 0.362; H -1.425 1.591 1.534; O 1.289 -1.064 1.179; H 1.683 -0.579 1.922; H 2.034 -1.489 0.725", "forms_compared_with_outer_waters": {"about": "Each is from its own search, and as DFT left it. Their free energies are by ωB97M-V and the learned potential's vibrations, and are unsure by about 10 kJ/mol. ", "forms": [{"form": "[Cu(C₃H₁₀N₂)(H₂O)]⁺", "spin": "singlet", "shape": "trigonal planar", "donors": {"amine N of C₃H₁₀N₂": 2, "H₂O": 1}, "free_energy_kJ_per_mol": 0}, {"form": "[Cu(C₃H₁₀N₂)(H₂O)₂]⁺", "spin": "singlet", "shape": "tetrahedral", "donors": {"amine N of C₃H₁₀N₂": 2, "H₂O": 2}, "free_energy_kJ_per_mol": 9}]}, "its_clusters_with_outer_waters": [{"hydrogen_bonds_given_to_the_outer_waters": 3, "hydrogen_bonds_taken_from_them": 1, "ωB97M-V_charge_on_them_e": 0.14, "B3LYP-D4_bonds_to_the_centre_Å": {"amine N of C₃H₁₀N₂": [2.031, 2.076], "H₂O": [2.005]}, "ωB97M-V_chemical_potential_less_that_with_no_outer_waters_kJ_per_mol": 11.1}], "the_first_cluster's_B3LYP-D4_atoms_Å": "Cu 0.000 0.000 0.000; N -0.657 -0.241 -1.906; C -2.131 -0.387 -1.986; C -2.893 0.711 -1.241; C -2.888 0.626 0.287; N -1.589 0.995 0.892; H -0.215 -1.048 -2.351; H -0.371 0.569 -2.462; H -2.451 -0.395 -3.042; H -2.392 -1.369 -1.561; H -3.944 0.656 -1.569; H -2.527 1.704 -1.563; H -3.120 -0.406 0.595; H -3.694 1.269 0.683; H -1.445 2.003 0.798; H -1.609 0.799 1.899; O 1.485 -0.752 1.118; H 1.588 -0.472 2.061; H 2.377 -0.990 0.743; O 1.480 -2.761 4.656; H 1.752 -2.861 5.581; H 1.595 -1.806 4.439; O -1.265 -0.087 3.744; H -1.748 0.127 4.556; H -1.313 -1.077 3.659; O 2.660 0.710 -2.572; H 2.460 -0.254 -2.516; H 1.955 1.138 -2.063; O 1.444 -0.153 3.750; H 1.892 0.616 4.134; H 0.469 0.016 3.838; O 2.184 -4.514 2.586; H 2.039 -3.925 3.359; H 3.049 -4.233 2.203; O 4.935 0.753 -1.004; H 4.140 0.853 -1.584; H 4.903 1.510 -0.400; O -1.106 -2.801 3.509; H -0.298 -2.895 4.059; H -0.769 -2.978 2.601; O 0.171 -3.427 -1.620; H 0.202 -4.356 -1.892; H 0.191 -3.445 -0.627; O 3.750 -1.543 -0.040; H 4.287 -0.748 -0.275; H 3.325 -1.812 -0.891; O 2.388 -2.058 -2.360; H 1.573 -2.578 -2.130; H 2.829 -2.553 -3.067; O 0.267 -3.247 1.101; H 0.676 -2.350 1.119; H 0.948 -3.810 1.553; O 4.555 -3.727 1.390; H 5.249 -3.468 2.014; H 4.345 -2.906 0.880"}], "notes_on_the_results": {"doubts": ["[Cu(C₃H₁₀N₂)(H₂O)₃]²⁺: It has an imaginary wavenumber of 119i cm⁻¹, which was counted as real, so it may not be a minimum."]}, "run_times": ["a search by a learned potential (OrbMol-v2, with a cheap continuum), with single points and forces by B3LYP-D4 in C-PCM water in PySCF, 2 runs (25 to 31 atoms): 354 to 714 s each on 8 vCPUs (Intel Xeon).", "relaxation of the likeliest forms by B3LYP-D4 in C-PCM water, in PySCF (28 atoms): 674 s on 16 vCPUs (AMD EPYC).", "a search by a learned potential (OrbMol-v2, with a cheap continuum), with single points by B3LYP-D4 in C-PCM water in PySCF (3 atoms): 18 s on 8 vCPUs (AMD EPYC).", "relaxation of the likeliest forms by B3LYP-D4 in C-PCM water, in PySCF (3 atoms): 17 s on 4 vCPUs (AMD EPYC).", "vibrations by B3LYP-D4 in C-PCM water, in PySCF, 2 runs (2 to 3 atoms): 5 to 7 s each on 4 vCPUs (AMD EPYC).", "def2-TZVPD single points in PySCF, in four functionals in SMD water, and in ωB97M-V also in C-PCM and a vacuum, 10 runs (2 to 28 atoms): 5 to 1,285 s each on 4 vCPUs (AMD EPYC).", "vibrations by B3LYP-D4 in C-PCM water, in PySCF, 5 runs (19 to 28 atoms): 285 to 1,219 s each on 16 vCPUs (AMD EPYC).", "relaxation of the likeliest forms by B3LYP-D4 in C-PCM water, in PySCF, 2 runs (25 atoms): 199 to 719 s each on 8 vCPUs (AMD EPYC, Intel Xeon).", "a search of outer waters by a learned potential (OrbMol-v2, with a cheap continuum), 4 runs (55 to 64 atoms): 737 to 1,469 s each on 32 vCPUs (AMD EPYC, Intel Xeon).", "relaxation with outer waters by B3LYP-D4 in C-PCM water, in PySCF, 2 runs (61 to 64 atoms): 1,344 to 1,968 s each on 32 vCPUs (AMD EPYC).", "def2-TZVPD single points in PySCF, in three functionals in SMD water, 3 runs (58 to 64 atoms): 1,021 to 1,151 s each on 32 vCPUs (AMD EPYC, Intel Xeon).", "vibrations with outer waters by B3LYP-D4 in C-PCM water, in PySCF, 6 runs (55 to 61 atoms): 1,572 to 2,990 s each on 32 vCPUs (AMD EPYC, Intel Xeon).", "relaxation with outer waters by B3LYP-D4 in C-PCM water, in PySCF, 2 runs (55 to 58 atoms): 694 to 751 s each on 16 vCPUs (AMD EPYC).", "def2-TZVPD single points in PySCF, in three functionals in SMD water (55 atoms): 1,659 s on 16 vCPUs (AMD EPYC).", "relaxation by B3LYP-D4 in C-PCM water, in PySCF (2 atoms): 17 s on 4 vCPUs (AMD EPYC)."]}